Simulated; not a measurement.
{"formula": "VCo3In2", "space_group": "P4/mmm", "property": "magnetocrystalline anisotropy and orbital moments", "method": {"name": "r²SCAN with spin–orbit coupling, in the projected form, by second variation, summed by tetrahedra", "program": "dft", "known_error": "On 20 ferromagnetic metals in our tests, given their measured structures and orders, it had the measured easy direction for 16 and the anisotropy constant within a factor of two for 10, but another order can reverse its sign. r²SCAN has no unique form for spins that can tilt. On 60 random magnets with small cells, in the DFT code but with smearing, older PAW data and coarser k-meshes, the spin–orbit part in its multicollinear form, which we trust less, differed from the projected form's by a median of 21%, and had the other sign for 6. In the projected form, second variation came within 10% of self-consistent runs for 56 of the 58 of those that had both."}, "notes": ["The anisotropy is for 0 K, and includes the dipolar energy. We haven't tested the orbital moments against measurements.", "The remaining notes are on the crystal's structure and ground state.", "r²SCAN puts the magnetic metals Cr, Fe and Co too low in energy beside many of their compounds, so one that has been made can seem unstable, most of all where that element is among its competing phases.", "r²SCAN can give a metal moments that are too large, or that the real one lacks, and can choose the wrong order."], "caution": "The crystal's structure or ground state is in some doubt; see the notes after the results.", "values": {"anisotropy_constant_MJ_per_m3": -0.47, "anisotropy_energy_meV_per_magnetic_atom": -0.083, "easy_plane_at_right_angles_to": "c", "direction_is_clear_of_the_k_point_error": true, "orbital_moments_μB": {"spins along c": {"V": -0.001, "Co1": 0.039, "Co2": 0.051}, "spins along a": {"V": -0.003, "Co1": 0.058, "Co2": 0.05}}}, "structure": {"cell": {"a": 3.022, "c": 9.237}, "sites": [["V", "1a", 0, 0, 0], ["Co", "1d", 0.5, 0.5, 0.5], ["Co", "2h", 0.5, 0.5, 0.1386], ["In", "2g", 0, 0, 0.3248]], "relaxed_in": "r²SCAN", "starting_structure": "a guess, made by putting other elements into a known structure and scaling its cell"}, "ground_state": {"method": "r²SCAN", "program": "dft", "energy_above_hull_meV_per_atom": 102, "magnetic_order": "ferrimagnetic", "kind_of_order_is_decided_in_this_method": false}, "notes_on_the_results": {"notes": ["In the calculated order, spins are opposed in all of the Co2–Co2 pairs at 2.56 Å and in none of the Co1–Co1 pairs at 3.02 Å. An element's sites are numbered as they come in the structure. The real crystal's pattern can be another.", "Spin–orbit coupling is added to the collinear state by second variation. In r²SCAN the spin moments within atomic spheres are V 0.25; Co1 ±1.03; Co2 1.35 and −1.38 μB.", "The spins lie in the plane at right angles to c. Along c they cost 0.083 meV per magnetic atom more, so K = −0.47 MJ/m³.", "In meV per magnetic atom, the energy along a less that along c is made of −0.065 from spin–orbit coupling in second variation with smearing, +0.000 from removing the smearing and −0.018 from the dipolar fields between the atoms (without a sample's shape). Half the change in each element's spin–orbit energy is V +0.009, Co −0.040, In −0.032. That splits what two elements cause together equally between them, and would add up to the first part if second order were exact.", "Orbital moments are means over a site's atoms, projected on orthogonalised (Löwdin) atomic orbitals, in second variation, and positive where parallel to the atom's spin.", "The dipolar part is summed over the spin density of the run without spin–orbit coupling. It leaves out each atom's field on itself, taking an atom to be all the points that lie nearest to it.", "In its projected form, r²SCAN sees the spin density only along the direction that is being tested, so a tilt of the spins away from that direction has no exchange field.", "The finest k-mesh has 1,936 points. The directions' energies are summed on it by tetrahedra, which have no smearing but converge more slowly with the k-mesh. The density, the spin and orbital moments and the elements' shares have a Gaussian smearing of 0.1 eV. The PAW data and the cutoff, of 561 eV, are the defaults of the DFT code.", "The remaining notes are on the crystal's structure and ground state.", "The crystal's relaxation moved far from the starting structure."]}, "run_times": {"this_property": ["r²SCAN single point (12 atoms, 242 k-points, spin-polarised): 52 s on 4 vCPUs (Intel Xeon).", "NumPy and SciPy, dipolar sum over the spin density: 8 s on 4 vCPUs (Intel Xeon).", "r²SCAN single point with force-theorem magnetic anisotropy, continued from the converged state, 2 runs (12 atoms, 242 k-points, spin-polarised): 1.9 min and 5.8 min (1,936-point k-mesh for the non-self-consistent bands) on 4 vCPUs (Intel Xeon).", "Together these used 35 vCPU-minutes."]}}